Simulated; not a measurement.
{"formula": "C4H12AgNSe5", "space_group": "Cc", "property": "relaxed structure and formation energy", "method": {"name": "r²SCAN+rVV10", "program": "dft", "known_error": "On molecular and organic crystals with hydrogen in our tests, none with a Hubbard U, it put 14 formation energies 0.1 eV per atom below their measured enthalpies, and made volumes 5% too small, on average. Its competing phases and elements may have used any of our builds. Put on one zero, their energies agreed within 0.13 meV per atom in nine of ten, but about one magnetic run in fifty ended in another state."}, "notes": ["The hull is built from a list of measured and predicted phases of these elements, in the same method. Most of those were relaxed by a learned potential and then loosely by DFT, which in a few left the potential's cell as it was.", "In our tests the cohesive energies of 22 transition metals missed by 0.4 eV per atom on average, and a compound carries its elements' errors in proportion.", "The formation energy leaves out zero-point energy, which matters with so much hydrogen.", "An organic compound can lie far above the hull and still keep, since its bonds change only over high barriers.", "The groups are judged by their atoms' distances, and leave out bonds to metals.", "A label such as C1 counts that element's sites, in the structure's order.", "Our list of phases has no other structure of this formula, so none was compared.", "r²SCAN+rVV10 puts Cu's and Ag's filled d levels too high, so such a compound's gap is typically 0.6 to 1.1 eV too narrow, and can close."], "values": {"formation_energy_eV_per_atom": -0.125, "energy_above_hull_meV_per_atom": 89, "cohesive_energy_eV_per_atom": 3.62, "band_gap_eV": 1.27, "gap_is_direct": false, "least_direct_gap_eV": 1.29, "density_g_per_cm3": 3.08, "volume_Å3_per_atom": 13.51, "magnetic_order": "none", "covalent_groups_of_non_metals_per_formula_unit": {"C4H12N": 1, "Se5": 1}, "dimensions_of_bonding": 1, "is_polar": true, "nearest_neighbours_Å": {"C–H": 1.09, "C–N": 1.49, "Se–Se": 2.34, "Ag–Se": 2.63}, "neighbours": {"Ag": "4 Se at 2.63 to 2.71 Å [AgSe₄, with angles of 90 to 121°]", "C1, C2, C3 and C4": "3 H at 1.09 Å and 1 N at 1.49 Å", "N": "4 C at 1.49 Å", "H1, H2, H3, H4, H5, H6, H7, H8, H9, H10, H11 and H12": "1 C at 1.09 Å", "Se1": "1 Se at 2.34 Å and 1 Ag at 2.68 Å (Se–Se–Ag 98°)", "Se2 and Se5": "2 Se at 2.35 to 2.37 Å (105° apart)", "Se3": "2 Se at 2.34 and 2.37 Å (111° apart) and 1 Ag at 2.71 Å", "Se4": "1 Se at 2.35 Å and 2 Ag at 2.63 and 2.64 Å"}, "shortest_distances_of_other_pairs_Å": {"Ag–Ag": 3.76}, "lowest_mixture_of_other_formulas": [{"formula": "CH4", "space_group": "I-43m", "share_of_atoms": 0.435, "formation_energy_eV_per_atom": -0.258, "structure_is_from": "the Materials Project"}, {"formula": "(NH4)2Se5", "space_group": "P2_1/c", "share_of_atoms": 0.326, "formation_energy_eV_per_atom": -0.278, "structure_is_by_analogy": true}, {"formula": "AgSe2", "space_group": "Pa-3", "share_of_atoms": 0.13, "formation_energy_eV_per_atom": -0.088, "structure_is_by_analogy": true}, {"formula": "C", "share_of_atoms": 0.087}, {"formula": "Se", "share_of_atoms": 0.022}], "energy_above_that_mixture_meV_per_atom": 89}, "structure": {"cell": {"a": 11.196, "b": 18.442, "c": 7.407, "beta": 125.62}, "sites": [["Ag", "4a", -0.0115, 0.0174, -0.0124], ["C", "4a", 0.0475, 0.3138, 0.0404], ["C", "4a", 0.0638, 0.3145, 0.7261], ["C", "4a", 0.0893, 0.4275, 0.9175], ["C", "4a", 0.2827, 0.3358, 0.1015], ["N", "4a", 0.1208, 0.3481, 0.946], ["H", "4a", 0.07, 0.2558, 0.0564], ["H", "4a", 0.0858, 0.2564, 0.7512], ["H", "4a", 0.0928, 0.338, 0.2025], ["H", "4a", 0.1209, 0.3392, 0.6626], ["H", "4a", 0.1363, 0.4509, 0.0809], ["H", "4a", 0.1411, 0.4509, 0.844], ["H", "4a", 0.3018, 0.2775, 0.112], ["H", "4a", 0.3214, 0.3579, 0.2633], ["H", "4a", 0.3365, 0.3629, 0.0364], ["H", "4a", 0.4299, 0.1758, 0.4271], ["H", "4a", 0.4462, 0.1749, 0.1146], ["H", "4a", 0.4705, 0.0651, 0.3095], ["Se", "4a", 0.1714, 0.1191, 0.0222], ["Se", "4a", 0.2102, 0.1512, 0.541], ["Se", "4a", 0.223, 0.065, 0.789], ["Se", "4a", 0.3416, 0.432, 0.6363], ["Se", "4a", 0.4594, 0.3205, 0.7958]], "relaxed_in": "r²SCAN+rVV10", "before_relaxation": {"source": "a calculated one from the Materials Project", "space_group": "Cc", "cell": {"a": 11.586, "b": 18.984, "c": 7.587, "beta": 124.67}, "sites": [["Ag", "4a", 0, 0.0192, 0], ["C", "4a", 0.0475, 0.3209, 0.0428], ["C", "4a", 0.0612, 0.3206, 0.7291], ["C", "4a", 0.0925, 0.4302, 0.9168], ["C", "4a", 0.2736, 0.338, 0.0926], ["N", "4a", 0.1186, 0.3523, 0.9458], ["H", "4a", 0.064, 0.2637, 0.056], ["H", "4a", 0.0786, 0.2636, 0.7456], ["H", "4a", 0.095, 0.3438, 0.2025], ["H", "4a", 0.1173, 0.3448, 0.6669], ["H", "4a", 0.1378, 0.4547, 0.0741], ["H", "4a", 0.144, 0.4508, 0.8431], ["H", "4a", 0.2886, 0.2809, 0.11], ["H", "4a", 0.3147, 0.3627, 0.2487], ["H", "4a", 0.3258, 0.3601, 0.0217], ["H", "4a", 0.4349, 0.1667, 0.4387], ["H", "4a", 0.4487, 0.1669, 0.1237], ["H", "4a", 0.4785, 0.0612, 0.3119], ["Se", "4a", 0.1689, 0.1205, 0.0212], ["Se", "4a", 0.2105, 0.1503, 0.5507], ["Se", "4a", 0.2227, 0.0664, 0.7952], ["Se", "4a", 0.359, 0.4343, 0.6574], ["Se", "4a", 0.4683, 0.3242, 0.8125]]}}, "notes_on_the_results": {"notes": ["DFT reaches this structure both by itself and after a learned potential has taken the relaxation's first steps. No distortion of lower symmetry was looked for, except any that an order of spins or orbitals brings, so the crystal may be unstable against one.", "Through its 4 Se, Ag shares corners with 2 Ag (Ag–Se–Ag 91°). That count leaves out C and N.", "The strongest bonds, judged by their lengths, form chains and separate C₄H₁₂N groups, and the shortest contact between those is H–H at 2.48 Å. That joins two of one kind of part, and not parts of different kinds. Between atoms other than H it is C–Se at 3.46 Å.", "The formation energy is relative to fcc Ag, graphite, N₂ molecules, H₂ molecules and trigonal Se.", "The relaxed crystal is itself among the listed phases, one from the Materials Project, and the Materials Project or the COD lists a sample in its space group.", "No moments survive from a start with parallel spins.", "The band gap is indirect, from a point near k = (0.38, 0, 0.02) to Γ. At their nearest, the two edges' k-points lie 0.27 Å⁻¹ apart. The least direct gap lies at Γ. Here k is in the reciprocal axes of the conventional cell."]}, "run_times": {"relaxation_and_ground_state": ["The learned potential PET-MAD, first guess at the structure, which DFT may not use (46 atoms): 25 s on 4 vCPUs (AMD EPYC).", "r²SCAN+rVV10 single point, 2 runs (46 atoms, 16 k-points, spin-polarised): 19 to 21 s each on 16 vCPUs (AMD EPYC).", "r²SCAN+rVV10 relaxation, 3 runs (46 atoms): from 19 s (12 k-points, 10 steps) to 49 s (16 k-points, 12 steps) on 16 vCPUs (AMD EPYC), summing to 95 s.", "r²SCAN+rVV10 single point with band energies, 2 runs (46 atoms, 16 k-points): 17 s (bands at 16 k-points) and 41 s (bands at 61 k-points) on 16 vCPUs (AMD EPYC).", "Together these used 53 vCPU-minutes."]}}